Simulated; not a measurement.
{"formula": "Sr2Pd2Ge", "space_group": "Fdd2", "property": "plasma frequency and Fermi velocity", "method": {"name": "r²SCAN", "program": "The DFT code and BoltzTraP2 26.3.1", "known_error": "In our tests on 28 metals, its plasma frequencies missed the measured ones by 13% in the median and were mostly too high, most of all in the magnets Fe and FeSn, at 1.7 and 2.6 times the measured."}, "notes": ["BoltzTraP2 interpolated the bands from 965 irreducible k-points. The sums over the Fermi surface are at 300 K, without spin–orbit coupling. The plasma frequency is Drude's, unscreened. All electrons are taken to have one mean free path λ, which isn't calculated. Correlations that make electrons heavier are left out."], "caution": "Some of these results are doubtful; see the notes after them.", "structure": {"cell": {"a": 10.353, "b": 15.76, "c": 5.863}, "sites": [["Sr", "16b", 0.0834, 0.2025, 0], ["Pd", "16b", 0.0911, 0.1268, 0.4974], ["Ge", "8a", 0, 0, 0.2716]], "relaxed_in": "r²SCAN", "starting_structure": "a calculated one, made by putting other elements into a structure from the Materials Project or the Crystallography Open Database and relaxing it with the learned potential PET-OMat"}, "values": {"plasma_frequency_eV": 0.93, "rms_fermi_velocity_1e5_m_per_s": 3.16, "resistivity_times_mean_free_path_1e-16_ohm_m2": 202, "lowest_plasma_frequency_eV": 0.67, "highest_plasma_frequency_eV": 1.28, "resistivity_times_mean_free_path_along_best_axis_1e-16_ohm_m2": 130, "resistivity_times_mean_free_path_along_worst_axis_1e-16_ohm_m2": 301}, "ground_state": {"method": "r²SCAN", "program": "dft", "energy_above_hull_meV_per_atom": 0, "magnetic_order": "none"}, "notes_on_the_results": {"notes": ["The plasma frequency is 1.28 eV along b, 0.73 along a and 0.67 along c, with a root mean square of 0.93. On their own k-mesh, these sums have 0.080 states per eV and atom at the Fermi level.", "The resistivity times λ is 130 × 10⁻¹⁶ Ω m² along b, 258 along a and 301 along c, with a harmonic mean of 202.", "In this method it has few carriers, whose number rests on a slight overlap of the bands, so these figures are only rough."]}, "run_times": {"this_property": ["r²SCAN single point with band energies, 7 runs (10 atoms, 240 k-points): from 23 s (bands at 70 k-points) to 67 s (bands at 965 k-points) on 16 vCPUs (AMD EPYC), summing to 5.0 min.", "BoltzTraP2, band interpolation and Boltzmann transport, 4 runs (10 atoms, 4 bands): from 3 s (433 irreducible k-points) to 6 s (965 irreducible k-points) on 4 vCPUs (AMD EPYC), summing to 17 s.", "Together these used 81 vCPU-minutes."]}}